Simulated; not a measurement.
{"material": "amorphous In₇₆Si₂₄ oxide", "family": "amorphous oxide semiconductors", "design": {"base": "In", "second": "Si", "second_percent": 24, "third": null, "third_percent": 0, "fourth": null, "fourth_percent": 0}, "nominal_atomic_percent": {"In": 29.01, "O": 61.83, "Si": 9.16}, "method": "The learned potential PET-MAD-S 1.6 cooled 6 melts of about 99 atoms (starting temperature 3400 to 4100 K) at 75 to 90 K/ps, with its pressure corrected to DFT's, to 45% of their starting temperature, and then to 300 K in a few ps. r²SCAN+rVV10 then relaxed each glass's atoms and volume at 0 K. Springs kept the hot anions from pairing. So fast a quench leaves more disorder than a real glass has, and the composition may really crystallise or unmix. VASP then calculated the cells in r²SCAN+rVV10 at one k-point, without spin. A cell counts as relaxed if no force is over 0.15 eV/Å. A learned potential proposes how the ions follow a strain or a field, and directions in which it slides are pinned. That can leave one cell's modulus a fifth too high. The moduli are Voigt's averages, an upper bound. Neighbours are counted within 1.32 times the cation's usual distance to its three nearest anions, and their means are over the cations. The mean bond length averages each kind of bond's median. The formation energy is from the elements' crystals and molecules, whose runs had their own cutoff and k-meshes, with no correction. The electrons' responses are plain r²SCAN's. ε∞ is from our DFT code, by perturbation theory on a 3×3×3 mesh, with the cells as VASP had relaxed them. The ions' part of κ is VASP's, with Born charges from a finite field at one k-point. The spectrum is VASP's, of independent electrons on a 3×3×3 mesh, with the empty bands raised by HSE06's shift. Tauc's line is fitted where α is 30,000 to 200,000 per cm, and no gap is given where it ends well below the cells' lowest transitions. The index is at 633 nm, from our DFT code's ε∞, with that spectrum's dispersion.", "check_against_measurements": {"summary": "Against measurements on dense films and bulk glasses of oxides and oxynitrides, this method's mean error, and its root-mean-square error in a change, were: density 1% low and 5% (45 cases); Young's modulus 18% low and 21% (29 cases); index 1% high and 3% (34 cases); dielectric constant κ 3% low and 37% (76 cases); Tauc gap 13% low and 23% (31 cases, and 1 with no value). Over amorphous materials of all sorts, they were 1% high and 2% for 50 bond lengths, and 1% high and 13% for 53 coordination numbers. No formation energy or thermal conductivity was compared. Those cases had ε∞ from VASP's finite field at one k-point, so the index and κ with our DFT code's ε∞ haven't been compared with measurements.", "properties": {"density": {"bar": "met", "least_change_taken_as_resolved": "12%"}, "Young's modulus": {"bar": "missed, with an error in a change of 21% (23% among films), against a bar of 11% and 64% for predicting no change", "least_change_taken_as_resolved": "26%"}, "refractive index": {"bar": "missed, with an error in a change of 4.1% among films, against a bar of 3.5% and 19% for predicting no change", "least_change_taken_as_resolved": "7%"}, "dielectric constant κ": {"bar": "missed, with an error in a change of 37% (45% among films), against a bar of 15% and 90% for predicting no change", "least_change_taken_as_resolved": "57%"}, "mean bond length": {"bar": "missed, with an error in a change of 2.7% among films, against a bar of 2% and 22% for predicting no change", "least_change_taken_as_resolved": "4%"}, "mean coordination number": {"bar": "missed, with an error in a change of 13% (15% among films), against a bar of 10% and 69% for predicting no change", "least_change_taken_as_resolved": "17%"}}}, "density_g_per_cm3": {"mean": 5.857, "standard_error": 0.079, "cells": 6}, "youngs_modulus_gpa": {"mean": 97.364, "standard_error": 5.551, "cells": 6}, "refractive_index": {"mean": 1.979, "standard_error": 0.016, "cells": 4}, "static_dielectric_constant": {"mean": 13.414, "standard_error": 1.283, "cells": 4}, "mean_coordination": {"mean": 5.265, "standard_error": 0.06, "cells": 6}, "mean_bond_length_angstrom": {"mean": 2.059, "standard_error": 0.004, "cells": 6}, "formation_energy_ev_per_atom": {"mean": -2.096, "standard_error": 0.007, "cells": 6}, "reuss_lower_bound_on_youngs_modulus_gpa": 83.422, "neighbours": {"In": {"O": {"number": 5.634, "median_distance_angstrom": 2.155}}, "O": {"In": {"number": 2.648, "median_distance_angstrom": 2.155}, "Si": {"number": 0.604, "median_distance_angstrom": 1.64}}, "Si": {"O": {"number": 4.093, "median_distance_angstrom": 1.64}}}, "notes_on_the_results": {"remarks": ["HSE06's highest filled and lowest empty levels at Γ, which may be a defect's, lie 2.68, 2.80, 2.94, 2.80 eV apart in the cells. It puts the six levels on each side of the gap 1.12 eV further apart, on average, than r²SCAN does.", "No Tauc gap is given, since the fitted line ends below the cells' lowest transitions.", "The cells' own indices are 1.993, 2.007, 1.931, 1.983, and those cells' mean density is 5.802 g/cm³."]}, "run_times": ["r²SCAN response to a field in our DFT code, 4 runs (97 to 102 atoms): 25 to 30 s each on one H100."]}